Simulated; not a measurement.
{"formula": "Zr3Fe2Pd2As4", "space_group": "Pm", "property": "electric field gradients and quadrupole couplings", "method": {"name": "r²SCAN", "program": "dft", "known_error": "In our tests on 74 crystals, none a known magnet or with a U, 83 quadrupole couplings lay typically 10% from the measured ones, but small ones can be far off, and in four salts with nearly degenerate d orbitals Fe's Mössbauer splittings were mostly 1.6 to 3 times too large."}, "notes": ["The gradients are for atoms at rest. Vzz is the tensor's principal value of largest size. A coupling is the size of eQVzz/h, for the isotope's tabulated quadrupole moment Q (Stone, IAEA, INDC(NDS)-0833, 2021). A site's number counts its element's sites in the structure's order.", "The gradients are those of the magnetic state, whose order, uneven filling of the orbitals or slight distortion can give a site a gradient or an asymmetry that the structure's symmetry forbids. Where it makes a site's atoms differ, the largest is given. An NQR line leaves out the hyperfine field of that order, which would split it.", "The remaining notes are on the crystal's structure and ground state.", "r²SCAN puts the magnetic metals Cr, Fe and Co too low in energy beside many of their compounds, so one that has been made can seem unstable, most of all where that element is among its competing phases.", "r²SCAN can give a metal moments that are too large, or that the real one lacks, and can choose the wrong order."], "caution": "Some of these results are doubtful; see the notes after them.", "values": {"sites": {"Zr1": {"Vzz_1e21_V_per_m2": -2.88, "asymmetry": 0.2, "isotope": "91Zr", "quadrupole_coupling_size_MHz": 12.3, "highest_NQR_line_MHz": 3.65}, "Zr2": {"Vzz_1e21_V_per_m2": -4.58, "asymmetry": 0.22, "isotope": "91Zr", "quadrupole_coupling_size_MHz": 19.5, "highest_NQR_line_MHz": 5.8}, "Zr3": {"Vzz_1e21_V_per_m2": -4.84, "asymmetry": 0.99, "isotope": "91Zr", "quadrupole_coupling_size_MHz": 20.6, "highest_NQR_line_MHz": 5.45}, "Fe1": {"Vzz_1e21_V_per_m2": -1.54, "asymmetry": 0.5}, "Fe2": {"Vzz_1e21_V_per_m2": 2.53, "asymmetry": 0.53}, "Pd1": {"Vzz_1e21_V_per_m2": null}, "Pd2": {"Vzz_1e21_V_per_m2": null}, "As1": {"Vzz_1e21_V_per_m2": -2.49, "asymmetry": 0.97, "isotope": "75As", "quadrupole_coupling_size_MHz": 18.7, "highest_NQR_line_MHz": 10.7}, "As2": {"Vzz_1e21_V_per_m2": -11.8, "asymmetry": 0.91, "Vzz_axis": "towards a neighbouring Zr", "isotope": "75As", "quadrupole_coupling_size_MHz": 89.1, "highest_NQR_line_MHz": 50.3}, "As3": {"Vzz_1e21_V_per_m2": 11.7, "asymmetry": 0.1, "Vzz_axis": "towards a neighbouring Pd", "isotope": "75As", "quadrupole_coupling_size_MHz": 88.2, "highest_NQR_line_MHz": 44.2}, "As4": {"Vzz_1e21_V_per_m2": 6.99, "asymmetry": 0.19, "Vzz_axis": "at 16° to its shortest bond (to Fe)", "isotope": "75As", "quadrupole_coupling_size_MHz": 52.6, "highest_NQR_line_MHz": 26.5}}}, "structure": {"cell": {"a": 6.613, "b": 3.852, "c": 7.606, "beta": 88.63}, "sites": [["Zr", "1a", 0, 0, 0], ["Zr", "1a", 0.4942, 0, 0.8612], ["Zr", "1b", 0.5802, 0.5, 0.4962], ["Fe", "1a", 0.434, 0, 0.2178], ["Fe", "1b", 0.6535, 0.5, 0.1335], ["Pd", "1a", 0.8982, 0, 0.6165], ["Pd", "1b", 0.1971, 0.5, 0.7398], ["As", "1a", 0.2865, 0, 0.5281], ["As", "1a", 0.8013, 0, 0.3017], ["As", "1b", 0.2772, 0.5, 0.0788], ["As", "1b", 0.7866, 0.5, 0.8216]], "relaxed_in": "r²SCAN", "starting_structure": "a calculated one from the Open Quantum Materials Database"}, "ground_state": {"method": "r²SCAN", "program": "dft", "energy_above_hull_meV_per_atom": 59, "magnetic_order": "ferromagnetic"}, "notes_on_the_results": {"notes": ["In 10²¹ V/m², Vzz comes out as −2.61 (asymmetry 0.55) at Pd1 and +2.24 (asymmetry 0.20) at Pd2. That isn't given as a value, since it's what is left of large parts that cancel, on which our codes have disagreed.", "By Löwdin's projections, As2's p orbital along the axis of Vzz holds 1.35 electrons, and the two across it 1.26 each on average; As3's p orbital along the axis of Vzz holds 1.22 electrons, and the two across it 1.33 each on average; As4's p orbital along the axis of Vzz holds 1.29 electrons, and the two across it 1.31 each on average. These counts move charge from anions to cations, so they compare only between sites with like neighbours, and to about 0.03 electron. In our tests an imbalance of under 0.2 electron followed the gradient poorly.", "At Zr1, Zr2, Zr3, Fe1 and Fe2, a coarser mesh of k-points may change the gradient by up to a quarter, or by 0.04 × 10²¹ V/m² where it is small.", "Where the asymmetry is near 1, Vzz's sign and axis say little."]}, "run_times": {"this_property": ["r²SCAN single point with electric field gradients, 2 runs (11 atoms, spin-polarised): 1.9 min (448 k-points) and 3.4 min (924 k-points) on 16 vCPUs (AMD EPYC).", "r²SCAN single point (11 atoms, 448 k-points, spin-polarised): 1.9 min on 16 vCPUs (AMD EPYC).", "Together these used 1.9 vCPU-hours."]}}